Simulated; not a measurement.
{"formula": "ScB2C2", "space_group": "Pbam", "property": "surface energy and work function", "of": {"face": "(1 0 0)", "termination": "C, with C at 1.00 Å, ScB at 1.32 Å and B at 2.00 Å beneath it as cut"}, "method": {"name": "r²SCAN on a slab", "program": "dft", "known_error": "In our r²SCAN tests, work functions were 0.2 eV too low on average and up to 0.7 (37 faces of 16 crystals), and five elements' mean surface energies within 21% of measurement; compounds' are untested."}, "notes": ["The surface stress is rough: in our test on one face of a metal, it went from 0.8 to 1.9 N/m with the mesh and the thickness.", "The cut isn't flat, but goes round some atoms.", "The cut breaks 11.4 B–C (1.55 to 1.64 Å), 11.4 Sc–B (2.55 Å), 11.4 Sc–C (2.52 Å) and 5.7 C–C (1.45 Å) bonds per nm², for the two new faces together.", "The slab is bare and stoichiometric. A learned potential (PET-OMat) chose its cut and starting positions, from which r²SCAN relaxed it. A reconstruction may have been missed, and no other thickness was tried."], "caution": "Some of these results are doubtful; see the notes after them.", "structure": {"cell": {"a": 5.266, "b": 10.171, "c": 3.446}, "sites": [["Sc", "4g", 0.1384, 0.1484, 0], ["B", "4h", 0.0131, 0.6888, 0.5], ["B", "4h", 0.1439, 0.9646, 0.5], ["C", "4h", 0.1074, 0.5447, 0.5], ["C", "4h", 0.2026, 0.8091, 0.5]], "relaxed_in": "r²SCAN", "starting_structure": "a calculated one from the Materials Project", "slab": {"atoms": 40, "thickness_A": 10.5, "surface_cell": {"a": 3.45, "b": 10.17, "gamma": 90.0}}}, "values": {"surface_energy_J_per_m2": 2.77, "work_function_eV": 4.51, "tensile_surface_stress_averaged_over_directions_N_per_m": 3.1, "outer_atoms_move_out_from_slab_middle_A": {"C": -1.25}}, "ground_state": {"method": "r²SCAN", "program": "dft", "energy_above_hull_meV_per_atom": 4, "magnetic_order": "none"}, "notes_on_the_results": {"notes": ["Relaxing forms new B–C bonds of 1.57 Å in place of severed ones.", "It moves C atoms by up to 1.3 Å, so the values are of a face that has rearranged, and may no longer end as it was cut."]}, "run_times": {"this_property": ["The learned potential PET-OMat, first guess at the structure, which DFT may not use (20 atoms): 8 s on 4 vCPUs (Intel Xeon).", "The learned potential PET-OMat, screening and relaxations of candidate slabs, 4 runs: from 84 s (at most 112 atoms, 1 face) to 7.2 min (at most 112 atoms, 14 faces) on 16 vCPUs (AMD EPYC), summing to 16 min.", "r²SCAN relaxation in a fixed cell, 5 runs (cell with vacuum): from 16 s (20 atoms, 77 k-points, 6 steps) to 69 s (60 atoms, 28 k-points, 7 steps) on 16 vCPUs (AMD EPYC), summing to 3.9 min.", "r²SCAN single point, 9 runs: from 18 s (20 atoms, 1,248 k-points) to 67 s (40 atoms, 96 k-points, cell with vacuum) on 16 vCPUs (AMD EPYC), summing to 6.0 min.", "Together these used 7.0 vCPU-hours.", "These runs were for 5 cuts of its faces together."]}}